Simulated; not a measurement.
{"formula": "NiAu2", "space_group": "I4/mmm", "property": "orbital make-up of the electronic states", "method": {"name": "r²SCAN, with Löwdin's projections of the states", "program": "our DFT code", "known_error": "In our tests on 61 crystals, our DFT code and VASP agreed within 0.05 eV on a centre and 1 point on a share nine times in ten, but another choice of orbitals often changes a share by 10 to 60% of itself, and typically moves a centre by 0.1 eV, or by 0.3 for an early metal's d and 0.7 for a metal's p."}, "notes": ["Our DFT code projects the states on free atoms' orbitals, made orthogonal by Löwdin's method, and our own script averages over energy, so counts and shares are approximate.", "A shell's centre is the mean energy of the middle 80% of its filled states, over all its element's atoms, and its marks are the means around their 10% and 90% points. Its count includes its share of the bonds, so a formally empty shell has one too.", "Energies are from the Fermi level, and states are counted down to −12 eV. A shell may have gaps between its marks, so its centre is a mean and needn't be a level. Weight in a distant band can pull a mark far out, and the centre too.", "Densities of states are of both spins, and are converged to about 5%, except beside narrow peaks and in dips. Those at the Fermi level are averaged over about 0.1 eV, so beside a steep edge they take in its tail.", "The rest of the states lies in shells that aren't named, such as most elements' outer s, or in no orbital, as between the atoms. Most metals' empty p shells aren't projected on, so their neighbours' counts and shares take in part of that weight.", "These states are calculated without spin–orbit coupling, which would split Au 5d."], "caution": "The crystal's structure or ground state is in some doubt; see the notes after the results.", "values": {"filled_shells": {"Ni 3d": {"electrons_per_atom": 8.8, "centre_eV": -1.61, "lower_mark_eV": -4.0, "upper_mark_eV": -0.6}, "Au 5d": {"electrons_per_atom": 9.7, "centre_eV": -4.59, "lower_mark_eV": -6.4, "upper_mark_eV": -2.4}}, "states_at_the_fermi_level_per_eV_per_atom": 0.51, "mean_states_per_eV_per_atom_in_ranges_from_the_fermi_level": {"−1.5 to 0 eV": 1.26, "−0.3 to 0 eV": 0.48, "0 to 0.3 eV": 0.7, "0 to 1.5 eV": 0.41}, "shares_at_the_fermi_level_percent": {"Ni 3d": 62, "Au 5d": 13, "the rest": 25}, "states_at_the_fermi_level_per_eV_per_atom_of_its_element": {"Ni 3d": 0.96, "Au 5d": 0.1}}, "structure": {"cell": {"a": 2.887, "c": 11.031}, "sites": [["Ni", "2a", 0, 0, 0], ["Au", "4e", 0, 0, 0.3466]], "relaxed_in": "r²SCAN", "starting_structure": "a calculated one from the Alexandria database"}, "ground_state": {"method": "r²SCAN", "program": "our DFT code", "energy_above_hull_meV_per_atom": 77, "magnetic_order": "antiferromagnetic"}, "notes_on_the_results": {"notes": ["Within 1.5 eV of the Fermi level the density of states, per eV and atom and averaged over about 0.1 eV, is highest (1.92) at −0.85 eV. It stays above half of that from −2.28 to −0.48 eV, which reaches beyond those 1.5 eV. Within 1.5 eV of the Fermi level it is lowest (0.27) at the upper end of that range.", "The remaining notes are on the crystal's structure and ground state.", "Only some starts reach its moments, and DFT often gives such a metal moments that the real one lacks, so this one's may not be real.", "In its magnetic order, a distortion strains the crystal by up to 0.6%, which is averaged out in the structure that is given."]}, "run_times": {"this_property": ["Our DFT code, r²SCAN single point with density of states (6 atoms, 1,183 k-points, 6,348-point k-mesh for the density of states, spin-polarised): 11 min on 16 vCPUs (Intel Xeon)."]}}